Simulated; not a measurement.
{"formula": "GaAlSb2", "space_group": "P-4m2", "property": "a dopant's or impurity's charge states, levels and formation energy", "of": {"defect": "Sn on Al's site"}, "series": ["Guests on Al's site in GaAlSb2 (P-4m2)", "Sn on Al's site in different crystals"], "results": {"r²SCAN+rVV10": {"method": {"name": "r²SCAN+rVV10 supercell at one k-point, searched from several starting structures in PBEsol, corrected for its size, and set against HSE06's band edges, with the energies of the states that are stable or nearly so from a larger supercell of 96 atoms at four k-points", "program": "VASP 6.6.1 for the supercells and the alignment of the band edges, and our DFT code for the host's permittivities, gap in HSE06 and competing phases, with our own scripts for the search, the relaxations and the size correction", "known_error": "As it's run here, 16 levels of single donors were 0.12 eV from measured ones on average, or 39% of their mean depth. It gave no value for 4 more, which may be the harder ones. The tests of the method as it's run here weren't blind: the calculation, and our rules for which values count, were refined after results on those cases had been seen, though nothing was fitted to them. With earlier builds and no larger supercell, a blind test missed our pass mark on 20 donors, whose depths were 0.15 eV from measured ones on average (75% of the mean depth). Formation energies were checked only for 8 interstitial 3d metals in Si, and were 0.43 eV (16%) from measured ones on average, and mostly too low.", "formation_energies": "They are VASP's, all raised by 0.01 eV, which is our DFT code's difference from it on single points at a charge of +1, each with its own elements. That is because VASP's PAW files here are lighter."}, "values": {"host_band_gap_in_HSE06_eV": 1.09, "stable_charges": [1, 0], "transition_levels": [{"charges": "+1/0", "rests_on": "a hydrogen-like model with r²SCAN's band mass", "above_valence_band_eV": 1.08, "below_conduction_band_eV": 0.01, "kind": "shallow donor"}], "formation_energy_with_fermi_level_at_valence_band_top_eV": {"+1": -0.29, "0": 0.79, "-1": 2.43}, "formation_energy_with_fermi_level_in_mid_gap_eV": 0.26, "growth_for_these_energies": {"favours_the_defect": "most", "chemical_potentials_from_elements_at_0_K_eV": {"Sn": -0.01, "Al": -0.48}, "in_equilibrium_with": ["elemental Sb", "solid Sn₄Sb₃ (structure by analogy)", "solid AlSb from the Materials Project"]}}, "bader_charges": {"method": "Bader's partition of r²SCAN+rVV10's density in our DFT code, on VASP's structures and spins, in units of e. They are usually much smaller than formal charges.", "by_the_cell's_charge": {"+1": {"guest": 0.39, "atom_that_it_replaces": 1.84, "nearest_neighbours": [{"element": "Sb", "count": 4, "mean_charge": -0.69, "in_the_perfect_crystal": -1.12}]}}}, "second_code": {"method": "Our DFT code repeated the stable states in r²SCAN+rVV10 as single points on VASP's structures and spins, with its own PAW files and its own energies of the elements. It then searched each for a lower electronic state, with the spin free and the atoms held. The structures, the band edges, any change in a larger supercell and any hydrogen-like estimate are taken from the first calculation, so those aren't checked.", "formation_energy_from_the_elements_in_mid_gap": {"VASP_eV": 0.71, "dft_eV": 0.72, "difference_as_percent": 1.1}, "search_by_charge": {"+1": "It found no state more than 0.05 eV lower."}}}, "HSE06": {"method": {"name": "HSE06 supercell at one k-point, with the atoms relaxed from where r²SCAN+rVV10 left them after a search in PBEsol, and corrected for its size, with r²SCAN+rVV10's changes of energy in a larger supercell of 96 atoms at four k-points", "program": "Our DFT code, after the semilocal runs in VASP 6.6.1, with our own scripts for the search, the relaxations and the size correction", "known_error": "As it's run here, 19 levels of single donors were 0.10 eV from measured ones on average, or 32% of their mean depth. It gave no value for 1 more, which may be the harder ones. The tests of the method as it's run here weren't blind: the calculation, and our rules for which values count, were refined after results on those cases had been seen, though nothing was fitted to them. With an earlier build of VASP, no larger supercell and the atoms held, a blind test missed our pass mark on 20 donors, whose depths were 0.13 eV from measured ones on average (59% of the mean depth)."}, "values": {"host_band_gap_eV": 1.09, "stable_charges": [1, 0], "transition_levels": [{"charges": "+1/0", "rests_on": "a hydrogen-like model with r²SCAN's band mass", "above_valence_band_eV": 1.08, "below_conduction_band_eV": 0.01, "kind": "shallow donor"}]}, "second_code": {"method": "For a random sample, VASP repeated this study in HSE06 with its own PAW files, from the same structures of r²SCAN's, which it relaxed. It shares the host's gap, the step from the supercell's k-point to the valence-band top, the permittivity and r²SCAN's changes in a larger supercell. It tried only the spins that r²SCAN had, and made no search for a lower state.", "formation_energy_from_the_elements_in_mid_gap": {"dft_eV": 0.85, "VASP_eV": 0.81, "difference_as_percent": -4.8}, "result": "Neither code has a settled deep level."}}, "DD-RSH-CAM": {"method": {"name": "DD-RSH-CAM supercell at one k-point, with the atoms relaxed from where r²SCAN+rVV10 left them after a search in PBEsol, and corrected for its size, with r²SCAN+rVV10's changes of energy in a larger supercell of 96 atoms at four k-points", "program": "Our DFT code, after the semilocal runs in VASP 6.6.1, with our own scripts for the search, the relaxations and the size correction", "known_error": "As it's run here, 20 levels of single donors were 0.15 eV from measured ones on average, or 50% of their mean depth, and mostly too deep. The tests of the method as it's run here weren't blind: the calculation, and our rules for which values count, were refined after results on those cases had been seen, though nothing was fitted to them. With an earlier build of VASP, no larger supercell and the atoms held, a blind test missed our pass mark on 17 donors, whose depths were 0.19 eV from measured ones on average (79% of the mean depth)."}, "values": {"host_band_gap_eV": 1.16, "stable_charges": [1, 0], "transition_levels": [{"charges": "+1/0", "rests_on": "a hydrogen-like model with r²SCAN's band mass", "above_valence_band_eV": 1.15, "below_conduction_band_eV": 0.01, "kind": "shallow donor"}]}, "second_code": {"method": "For a random sample, VASP repeated this study in DD-RSH-CAM with its own PAW files, from the same structures of r²SCAN's, which it relaxed. It shares the host's gap, the step from the supercell's k-point to the valence-band top, the permittivity and r²SCAN's changes in a larger supercell. It tried only the spins that r²SCAN had, and made no search for a lower state."}}}, "agreement": "The functionals r²SCAN+rVV10, HSE06 and DD-RSH-CAM agree that this defect can turn positive (a donor level), and that it is stable at a charge of +1 and 0. A level counts here however deep it is, and needn't dope the crystal. The one level that can be compared is (+1/0): r²SCAN+rVV10, HSE06 and DD-RSH-CAM make it shallow by the same hydrogen-like model, and differ by under 1% of the gap. These results aren't independent: the hybrids start from r²SCAN+rVV10's structures and spins, or from each other's, and try no other charge, and r²SCAN+rVV10 takes HSE06's band edges.", "formation_energy_from_the_elements_in_mid_gap": {"about": "The guest comes from its element at 0 K, and any atom that it replaces returns to its own, so no compound limits their chemical potentials. The Fermi level is in the middle of HSE06's gap, and each method has its own lowest charge there. The elements have r²SCAN's structures and magnetic orders in each method, but for weak moments and moves worth under 0.05 eV, and any change that r²SCAN found in a larger supercell is added in each. Unless it's noted otherwise, the r²SCAN and rev-vdW-DF2 values are VASP's, shifted by our DFT code's difference from it on single points in r²SCAN. The HSE06 value comes from the same code and supercells as its levels, with no dispersion forces. The rev-vdW-DF2 value comes from single points in VASP on r²SCAN's structures and spins, at each charge within 0.5 eV of the lowest in r²SCAN. HSE06's and rev-vdW-DF2's formation energies haven't been checked against measurements.", "r²SCAN+rVV10": {"program": "VASP, shifted towards our DFT code", "charge": 1, "energy_eV": 0.72}, "HSE06": {"program": "our DFT code", "charge": 1, "energy_eV": 0.85, "by_charge_with_fermi_level_at_valence_band_top_eV": {"+1": 0.31}}, "rev-vdW-DF2": {"program": "VASP, shifted towards our DFT code", "charge": 1, "energy_eV": 0.78}, "agreement": {"on_the_sign": "they agree", "spread_eV": 0.13, "spread_as_percent_of_the_mean_size": 17}}, "explaining_quantities": {"about": "These are for the first supercell, and the charges that came out stable, except those whose energy is only an estimate. Each functional relaxes from the last one's structure, and stops once it's predicted to gain under 8 meV more (16 in r²SCAN, after its first step), so distances may be a few hundredths of an Å off its own minimum, or still the last one's. One k-point can split bonds that should be equal, by as much as 6% for a soft centre in a narrow gap, and so a splitting of that size doesn't show a real distortion. A guest's move off its site may be false too. Orbitals are Kohn–Sham ones at the supercell's one k-point, which misses the band edges, and count from that functional's own valence-band top with no correction for the cell's charge, so they aren't transition levels. The nearest atoms needn't all be bonded.", "host_band_edges_on_r²SCAN+rVV10's_structure_with_the_mean_potentials_aligned": {"r²SCAN+rVV10": {"valence_band_top_eV": 0.0, "conduction_band_bottom_eV": 0.73}, "HSE06": {"valence_band_top_eV": -0.23, "conduction_band_bottom_eV": 0.86}}, "host_static_permittivity_in_r²SCAN_principal_values": [13.6, 13.6, 13.6], "r²SCAN+rVV10": {"moments_and_shares": "within VASP's atomic spheres", "nearest_atoms_of_the_replaced_atom_Å": {"Sb": [2.66, 2.66, 2.66, 2.66]}, "by_charge": {"+1": {"no_atom_moved_in_this_functional": true, "nearest_atoms_Å": {"Sb": [2.8, 2.8, 2.8, 2.8]}, "guest_off_its_site_Å": 0.02, "largest_move_of_a_host_atom_Å": 0.15, "the_cell's_moment_μB": 0, "highest_filled_orbital": {"eV": -0.21, "percent_on_the_guest": 1}, "lowest_empty_orbital": {"eV": 1.29, "percent_on_the_guest": 24}}}}, "HSE06": {"moments_and_shares": "Hirshfeld's and Voronoi's, in our DFT code", "nearest_atoms_of_the_replaced_atom_Å": {"Sb": [2.65, 2.65, 2.66, 2.66]}, "by_charge": {"+1": {"no_atom_moved_in_this_functional": true, "nearest_atoms_Å": {"Sb": [2.8, 2.8, 2.8, 2.8]}, "guest_off_its_site_Å": 0.02, "largest_move_of_a_host_atom_Å": 0.15, "the_cell's_moment_μB": 0, "highest_filled_orbital": {"eV": -0.25, "percent_on_the_guest": 1}, "lowest_empty_orbital": {"eV": 1.66, "percent_on_the_guest": 11}}}}, "DD-RSH-CAM": {"moments_and_shares": "Hirshfeld's and Voronoi's, in our DFT code", "nearest_atoms_of_the_replaced_atom_Å": {"Sb": [2.65, 2.65, 2.65, 2.65]}, "by_charge": {"+1": {"no_atom_moved_in_this_functional": true, "nearest_atoms_Å": {"Sb": [2.79, 2.79, 2.8, 2.8]}, "guest_off_its_site_Å": 0.02, "largest_move_of_a_host_atom_Å": 0.15, "the_cell's_moment_μB": 0, "highest_filled_orbital": {"eV": -0.24, "percent_on_the_guest": 1}, "lowest_empty_orbital": {"eV": 1.67, "percent_on_the_guest": 10}}}}}, "structure": {"host": {"relaxed_in": "r²SCAN+rVV10", "relaxed_by": "our DFT code", "cell": {"a": 4.338, "c": 6.129}, "sites": [["Ga", "1a", 0, 0, 0], ["Al", "1c", 0.5, 0.5, 0.5], ["Sb", "2g", 0, 0.5, 0.2487]], "starting_structure": "an ordered model of a disordered alloy, made by putting other elements into a structure from the Materials Project or the Crystallography Open Database and relaxing it with the learned potential PET-OMat"}, "defect_in_r²SCAN+rVV10": {"supercell_vectors_Å": [[-4.338, -8.677, -6.129], [4.338, -8.677, 6.129], [-8.677, 4.338, 6.129]], "the_16_nearest_atoms_from_the_guest_by_charge_Å": {"+1": [["Sb", 0.0, 2.27, 1.64], ["Sb", 2.29, 0.01, -1.62], ["Sb", -2.29, -0.01, -1.62], ["Sb", -0.01, -2.27, 1.65], ["Al", 0.0, -4.36, -0.01], ["Ga", 2.16, -2.2, -3.08], ["Al", 0.0, 4.36, -0.01], ["Al", 4.37, 0.0, 0.05], ["Ga", -2.17, 2.2, -3.09], ["Al", -4.37, 0.0, 0.04], ["Ga", 2.17, 2.22, -3.08], ["Ga", 2.21, 2.15, 3.11], ["Ga", -2.18, -2.22, -3.09], ["Ga", 2.21, -2.17, 3.11], ["Ga", -2.21, 2.17, 3.11], ["Ga", -2.22, -2.16, 3.12]]}}}, "notes": {"on all the methods": ["Charges from +1 to −1 were calculated, in a supercell of 48 atoms whose images lie 11.5 Å apart. There, at one mean-value k-point, away from Γ, VASP relaxed 22 defect structures with PBEsol, and then, with r²SCAN+rVV10, the best at each charge that the defect held. A relaxation stops, often at its first step in the second functional, once it is predicted to gain under 4 meV more in the first or 8 meV in the second (16 after its first step), and that gain is counted. One that runs out of steps may have up to 50 meV left. The size correction (after Kumagai and Oba) uses a static permittivity of 13.6. Of the structures in PBEsol, 8 began from random distortions, at charges of +1 and 0. Where PBEsol left other forms near the best there, the lowest few were relaxed in r²SCAN+rVV10 too. Last, three in PBEsol began from the best structure of a nearby charge. That stage found no clearly lower state that is counted.", "Only the nearest neighbours are listed, so longer bonds may be left out.", "Every value leaves out spin–orbit coupling, which in r²SCAN+rVV10 narrows the host's gap by 0.21 eV (28%).", "The host was relaxed with its symmetry kept. On a coarser k-mesh that both codes took, VASP's gap with the supercell's PAW files differs from our DFT code's in HSE06 by +0.032 eV (+2.9%), and in DD-RSH-CAM by +0.132 eV (+11.2%). The conduction-band bottom is set by our DFT code's gap, so depths below it from VASP's cells would change by as much against VASP's own.", "DD-RSH-CAM's share of exact exchange comes from the electronic permittivity in r²SCAN, and wasn't made self-consistent. Fitted to the screening in the random-phase approximation on r²SCAN's bands, its inverse range is 1.15 Å⁻¹.", "The search can still miss a lower structure. In 91 settled defects of a random sample, twelve further random starting structures at each charge that they held lowered the least energy at some Fermi level by over 0.1 eV in 11, in r²SCAN's first supercell. The median of those falls was 0.4 eV (17% of the gap), and the largest 1.9 eV. Counting unstable charges too, 27 of 424 states fell by over 0.1 eV. This record's values include no such further random structures.", "To scale any error here, 0.1 eV is 9.1% of this crystal's gap in HSE06. The tests and other runs of ours that the methods' notes cite mostly used earlier builds of the programs."], "on r²SCAN+rVV10": ["Aligned by the mean electrostatic potential, HSE06's valence-band top lies 0.23 eV below r²SCAN+rVV10's, and its conduction-band bottom 0.13 eV above r²SCAN+rVV10's, whose gap is 0.73 eV with the supercell's settings. Unless it is said below, a deep level stays put while those edges move, so its depth changes by that edge's shift.", "With r²SCAN+rVV10, VASP also relaxed the states that are stable or nearly so in a larger supercell, of 96 atoms whose images lie 15.0 Å apart, and corrected them likewise. That changed their energies by −0.01 eV at +1. In that cell they and the perfect crystal were last relaxed with four k-points in place of one, which by itself changed their energies by up to 0.01 eV. One more state was run in that cell, but at a charge of 0 in a form that isn't r²SCAN+rVV10's stable one, a carrier that was held in the first cell didn't stay localised there by our test, which can be too strict, so its energy is less sure. The results include those changes, while the structures are the first cell's. Any other charge takes the change of the nearest one that was repeated. Counting from the valence-band top, the first cell alone gave (+1/0) shallow, about 0.01 eV from the conduction-band bottom by a hydrogen-like model.", "The level (+1/0) is shallow: no deeper state of its electron was found by a search that began in PBEsol, and a hydrogen-like model with a calculated band mass of 0.14 free-electron masses binds it by roughly 0.01 eV. No negative state was found to be stable in the gap (though the crossing (+1/−1) lies only 0.27 eV inside the conduction band).", "At a charge of +1, it has 4 Sb at 2.80 Å, where Al had 4 Sb at 2.66 Å.", "At a charge of −1 it or the atoms near it can rearrange, but the best such structure that was found misses being stable by 0.55 eV where it comes nearest: it has 3 Sb at 2.83 Å, 1 Al at 3.11 Å and 2 Ga at 3.27 Å, where Al had 4 Sb at 2.66 Å (of which 1 Sb is now 3.94 Å away), and lies 1.7 Å off the site.", "These energies put the crystal 4 meV per atom above its competing phases of other formulas, which is within the functional's error, so it is taken as level with them, which narrows the chemical potentials' range or fixes them.", "With the Fermi level less than 0.29 eV above the valence-band top its energy is below zero, so it would form until it had pushed the Fermi level back.", "The chemical potentials rest on energies at 0 K in r²SCAN+rVV10, by our DFT code, of the elements, the host and any competing phases, each relaxed within its symmetry and searched for lower magnetic states in small cells. Those phases were picked from lists of known and predicted crystals by earlier calculations and learned potentials' estimates, so one may have been missed. Unmeasured cells that seem to be only the host with a little of the guest weren't counted.", "The potentials depend on a compound of which our lists have no measured structure. If it isn't really so stable, the defect would usually cost less."], "on HSE06": ["Our DFT code then relaxed the perfect cell and three of the defect's structures in HSE06, on the same lattice but without dispersion forces. The perfect cell's atoms moved by up to 0.01 Å, which gained 0.00 eV, and the defect's structures were given the same moves beforehand. The valence-band top and the gap of 1.09 eV are HSE06's by our DFT code for the crystal's own cell, whose atoms were relaxed likewise, but on a k-mesh and with its symmetry kept. That hardly changed the gap.", "At each structure's end our DFT code searched for a lower electronic state, with the net spin free. The atoms were held in that search, so it can miss a state that is lower only once they have moved. For the states that count it found none more than 0.03 eV lower.", "With r²SCAN+rVV10, VASP also relaxed the states that are stable or nearly so in a larger supercell, of 96 atoms whose images lie 15.0 Å apart, and corrected them likewise. That changed their energies by −0.01 eV at +1. In that cell they and the perfect crystal were last relaxed with four k-points in place of one, which by itself changed their energies by up to 0.01 eV. One more state was run in that cell, but at a charge of 0 in a form that isn't r²SCAN+rVV10's stable one, a carrier that was held in the first cell didn't stay localised there by our test, which can be too strict, so its energy is less sure. HSE06 wasn't run in that cell, and its energies at those charges are given the same changes. Any other charge takes the change of the nearest one that was repeated.", "As the Fermi level rises through the gap, the defect's charge goes from +1 to 0. (+1/0) is shallow: no deeper state of its electron was found, and a hydrogen-like model with a calculated band mass of 0.14 free-electron masses binds it by roughly 0.01 eV. No negative state was found to be stable in the gap (though the crossing (+1/−1) lies only 0.26 eV inside the conduction band).", "Counting from the valence-band top, the study from r²SCAN+rVV10's energies, in the same gap, has (+1/0) shallow, about 0.01 eV from the conduction-band bottom by a hydrogen-like model.", "At a charge of +1, it has 4 Sb at 2.80 Å, where Al had 4 Sb at 2.66 Å.", "At a charge of −1 it can rearrange, but the best such structure that was found misses being stable by 0.53 eV where it comes nearest: it has 3 Sb at 2.81 to 2.84 Å, 1 Al at 3.13 Å and 2 Ga at 3.28 Å, where Al had 4 Sb at 2.66 Å (of which 1 Sb is now 3.91 Å away), and lies 1.6 Å off the site.", "The defect's own relaxation in HSE06 gained 0.00 eV at +1, 0.00 eV at 0 and 0.01 eV at −1.", "A shallow level's depth isn't the hybrid's own, since the model takes the mass and permittivity that the study in r²SCAN used."], "on DD-RSH-CAM": ["Our DFT code then relaxed the perfect cell and three of the defect's structures in DD-RSH-CAM, on the same lattice but without dispersion forces. The perfect cell's atoms moved by up to 0.02 Å, which gained 0.02 eV, and the defect's structures were given the same moves beforehand. The valence-band top and the gap of 1.16 eV are DD-RSH-CAM's by our DFT code for the crystal's own cell, whose atoms were relaxed likewise, but on a k-mesh and with its symmetry kept. That narrowed the gap by 0.01 eV. DD-RSH-CAM's share of exact exchange falls from 100% at short range to 8% at long range, which is the inverse of the crystal's electronic permittivity, and is half way between at 0.4 Å.", "At each structure's end our DFT code searched for a lower electronic state, with the net spin free. The atoms were held in that search, so it can miss a state that is lower only once they have moved. For the states that count it found none more than 0.03 eV lower.", "With r²SCAN+rVV10, VASP also relaxed the states that are stable or nearly so in a larger supercell, of 96 atoms whose images lie 15.0 Å apart, and corrected them likewise. That changed their energies by −0.01 eV at +1. In that cell they and the perfect crystal were last relaxed with four k-points in place of one, which by itself changed their energies by up to 0.01 eV. One more state was run in that cell, but at a charge of 0 in a form that isn't r²SCAN+rVV10's stable one, a carrier that was held in the first cell didn't stay localised there by our test, which can be too strict, so its energy is less sure. DD-RSH-CAM wasn't run in that cell, and its energies at those charges are given the same changes. Any other charge takes the change of the nearest one that was repeated.", "As the Fermi level rises through the gap, the defect's charge goes from +1 to 0. (+1/0) is shallow: no deeper state of its electron was found, and a hydrogen-like model with a calculated band mass of 0.14 free-electron masses binds it by roughly 0.01 eV. No negative state was found to be stable in the gap (though the crossing (+1/−1) lies only 0.16 eV inside the conduction band).", "Counting from the valence-band top, the study from r²SCAN+rVV10's energies, in HSE06's gap of 1.1 eV, has (+1/0) shallow, about 0.01 eV from the conduction-band bottom by a hydrogen-like model.", "At a charge of +1, it has 4 Sb at 2.79 Å, where Al had 4 Sb at 2.65 Å.", "At a charge of −1 it can rearrange, but the best such structure that was found misses being stable by 0.33 eV where it comes nearest: it has 3 Sb at 2.82 to 2.84 Å, 1 Al at 3.13 Å and 2 Ga at 3.28 Å, where Al had 4 Sb at 2.65 Å (of which 1 Sb is now 3.87 Å away), and lies 1.6 Å off the site.", "The defect's own relaxation in DD-RSH-CAM gained 0.00 eV at +1, 0.00 eV at 0 and 0.01 eV at −1.", "A shallow level's depth isn't the hybrid's own, since the model takes the mass and permittivity that the study in r²SCAN used."]}, "run_times": ["HSE06 single point, with a search for lower states, in our DFT code (48 atoms): 128 s on 8 vCPUs (AMD EPYC).", "HSE06 relaxation, with a search for lower states, in our DFT code, 4 runs (48 atoms): 73 to 504 s each on 8 vCPUs (AMD EPYC, Intel Xeon).", "HSE06 band edges of the host in our DFT code (4 atoms): 7 s on 16 vCPUs (AMD EPYC).", "HSE06 relaxation of the host's own cell in our DFT code (4 atoms): 20 s on 8 vCPUs (Intel Xeon).", "HSE06 band edges of the host in our DFT code (4 atoms): 28 s on 8 vCPUs (Intel Xeon).", "DD-RSH-CAM single point, with a search for lower states, in our DFT code (48 atoms): 149 s on 8 vCPUs (AMD EPYC).", "DD-RSH-CAM relaxation, with a search for lower states, in our DFT code, 4 runs (48 atoms): 109 to 638 s each on 8 vCPUs (AMD EPYC, Intel Xeon).", "DD-RSH-CAM band edges of the host in our DFT code (4 atoms): 7 s on 16 vCPUs (AMD EPYC).", "DD-RSH-CAM relaxation of the host's own cell in our DFT code (4 atoms): 11 s on 8 vCPUs (AMD EPYC).", "DD-RSH-CAM band edges of the host in our DFT code (4 atoms): 43 s on 8 vCPUs (Intel Xeon).", "HSE06 single point of a reference in our DFT code, 2 runs (1 to 2 atoms): 11 to 12 s each on 8 vCPUs (AMD EPYC).", "r²SCAN+rVV10 single point, with a search for lower states, in our DFT code, 2 runs (48 atoms): 32 to 51 s each on 8 vCPUs (AMD EPYC).", "r²SCAN+rVV10 single point of a reference in our DFT code, 2 runs (1 to 2 atoms): 4 to 7 s each on 8 vCPUs (AMD EPYC, Intel Xeon)."]}